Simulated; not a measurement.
{"formula": "YBi(BO3)2", "space_group": "R-3", "property": "Seebeck coefficient against doping and temperature", "of": {"carriers": "holes"}, "method": {"name": "Boltzmann equation at a constant relaxation time, on r²SCAN's bands with spin–orbit coupling", "program": "The DFT code and BoltzTraP2 26.3.1", "known_error": "In our only tests with gaps over 1 eV in r²SCAN, on three oxides and TiCoSb, whose gaps reach 2.2 eV, it fell short of all 14 measured coefficients, typically by a third."}, "notes": ["BoltzTraP2 interpolated the bands from 261 k-points that symmetry leaves distinct, and misses further points near the edges by about 1 meV.", "Each mass is that of one parabolic band with as many holes and the same conductivity or Seebeck coefficient.", "The values without an axis are for grains of all orientations side by side.", "While one sign of carrier conducts, the coefficient depends on how the relaxation time changes with energy, and not on its length. The second set of values has scattering in proportion to the density of states, which in doped crystals missed measurements by more, nearly always falling short, and sometimes had the wrong sign.", "Doping only moves the Fermi level in the static crystal's bands, which is crude at 10²¹ per cm³. Phonon drag and polarons are left out, and whether the crystal can be so doped or so heated isn't calculated.", "The remaining notes are on the crystal's structure and ground state.", "With spin–orbit coupling a gap in r²SCAN is usually too narrow, so it needn't be nearer the real one than the gap without."], "caution": "Some of these results are doubtful; see the notes after them.", "structure": {"cell": {"a": 5.052, "c": 16.888}, "sites": [["Y", "3a", 0, 0, 0], ["Bi", "3b", 0, 0, 0.5], ["B", "6c", 0, 0, 0.2512], ["O", "18f", 0.0155, 0.2802, 0.7485]], "relaxed_in": "r²SCAN", "starting_structure": "a calculated one, made by putting other elements into a structure from the Materials Project or the Crystallography Open Database and relaxing it with the learned potential PET-OMat"}, "values": {"net_doping_per_cm3": [1e+18, 1e+19, 1e+20, 1e+21], "seebeck_coefficient_microvolt_per_K": {"300 K": [741, 543, 346, 157], "600 K": [807, 608, 410, 213], "900 K": [832, 633, 435, 235]}, "seebeck_coefficient_with_scattering_by_density_of_states_microvolt_per_K": {"300 K": [692, 494, 299, 125], "600 K": [791, 593, 395, 207], "900 K": [840, 642, 444, 250]}, "seebeck_coefficient_by_axis_microvolt_per_K": {"a": {"300 K": [741, 542, 345, 156], "600 K": [806, 608, 409, 212], "900 K": [831, 633, 434, 235]}, "c": {"300 K": [744, 545, 348, 160], "600 K": [808, 610, 412, 214], "900 K": [832, 634, 435, 236]}}, "conductivity_over_relaxation_time_1e18_per_ohm_m_s": {"300 K": [0.012, 0.12, 1.2, 11], "600 K": [0.0099, 0.099, 0.99, 9.4], "900 K": [0.0084, 0.084, 0.84, 8.1]}, "conductivity_over_relaxation_time_by_axis_1e18_per_ohm_m_s": {"a": {"300 K": [0.013, 0.13, 1.3, 12], "600 K": [0.011, 0.11, 1.1, 10], "900 K": [0.0091, 0.09, 0.9, 8.6]}, "c": {"300 K": [0.01, 0.1, 1.0, 9.5], "600 K": [0.0084, 0.084, 0.84, 8.0], "900 K": [0.0072, 0.072, 0.72, 6.9]}}, "fermi_level_below_the_valence_band_top_eV": {"300 K": [-0.16, -0.1, -0.04, 0.03], "600 K": [-0.38, -0.26, -0.14, -0.01], "900 K": [-0.61, -0.43, -0.25, -0.06]}, "conductivity_mass_in_electron_masses": {"300 K": [2.3, 2.3, 2.3, 2.5], "600 K": [2.8, 2.8, 2.9, 3.0], "900 K": [3.3, 3.3, 3.4, 3.5]}, "seebeck_mass_in_electron_masses": {"300 K": [6.8, 6.8, 6.8, 6.5], "600 K": [5.7, 5.7, 5.6, 5.4], "900 K": [4.6, 4.6, 4.6, 4.3]}, "highest_power_factor_over_relaxation_time_1e10_W_per_m_K2_s": {"300 K": 28, "600 K": 43, "900 K": 45}, "doping_at_that_power_factor_per_cm3": {"300 K": 9e+20, "600 K": 1e+21, "900 K": 1e+21}, "seebeck_coefficient_at_that_power_factor_microvolt_per_K": {"300 K": 166, "600 K": 213, "900 K": 235}, "gap_of_these_bands_eV": 3.5}, "ground_state": {"method": "r²SCAN", "program": "dft", "energy_above_hull_meV_per_atom": 23, "magnetic_order": "none"}, "notes_on_the_results": {"notes": ["The bands have a gap of 3.50 eV, against a gap of 4.32 eV without spin–orbit coupling.", "Within 0.3 eV of their top, the valence bands have maxima at a point near k = (0.19, 0.15, 0.46) (6 valleys). Here k is in the reciprocal axes of the conventional cell. Valleys with a barrier of under 15 meV between them count as one.", "The highest power factor is sought among the dopings of 10¹⁷ to 10²¹ per cm³ that give the coefficient the carriers' own sign, and leave the Fermi level within 0.5 eV of the gap. At 600 and 900 K it is still rising at one of those limits.", "The remaining notes are on the crystal's structure and ground state.", "Without spin–orbit coupling, a wide gap in r²SCAN of an oxide of Bi is typically within about 10% of the measured edge of absorption."]}, "run_times": {"this_property": ["r²SCAN+SOC single point with band energies, 2 runs (10 atoms, 81 k-points): 7 s (bands at 56 k-points) and 23 s (bands at 245 k-points) on 16 vCPUs (AMD EPYC).", "BoltzTraP2, band interpolation and Boltzmann transport (10 atoms, 4 bands, 261 irreducible k-points): 6 s on 4 vCPUs (AMD EPYC).", "BoltzTraP2, band interpolation and search for valleys (10 atoms, 4 bands, 261 irreducible k-points): 3 s on 4 vCPUs (AMD EPYC).", "Together these used 8.6 vCPU-minutes."]}}